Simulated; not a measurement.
{"formula": "ZnSe", "space_group": "P6_3mc", "property": "point defect", "of": {"defect": "N on Se's site"}, "method": {"name": "HSE06 supercell at one k-point, with the atoms held where r²SCAN left them after a search in PBEsol, and corrected for its size", "program": "VASP 6.6.1, with our DFT code for the band gap and the permittivities, and pydefect 0.10.1 for the correction", "known_error": "Only two deep acceptors' levels were checked, which were 0.06 and 0.13 eV deeper than measured."}, "notes": ["Charges from +1 to −1 were calculated, in a supercell of 48 atoms whose images lie 10.4 Å apart. There, at one mean-value k-point, away from Γ, VASP relaxed eight defect structures with PBEsol, and then, with r²SCAN, the best at each charge that the defect held. A relaxation stops, often at its first step in the second functional, once it is predicted to gain under 4 meV more in the first or 8 meV in the second, and that gain is counted. One that runs out of steps may have up to 50 meV left. The size correction (after Kumagai and Oba) uses a static permittivity of 9.1 to 9.6 by axis.", "Only the nearest neighbours are listed, so longer bonds may be left out.", "The remaining notes are on the crystal's structure and ground state.", "The gap in r²SCAN is typically 20 to 30% too narrow, by our tests."], "caution": "Some of these results are doubtful; see the notes after them.", "structure": {"cell": {"a": 4, "c": 6.57}, "sites": [["Zn", "2b", "1/3", "2/3", 0], ["Se", "2b", "1/3", "2/3", 0.374]], "relaxed_in": "r²SCAN", "starting_structure": "a measured one from the Crystallography Open Database"}, "values": {"host_band_gap_eV": 2.46, "stable_charges": [0, -1], "transition_levels": [{"charges": "0/-1", "above_valence_band_eV": 0.11, "below_conduction_band_eV": 2.35, "kind": "shallow acceptor"}]}, "measured": ["Measured on ZnSe (F-43m): defect level above the valence band 100 meV (for N, acceptor).", "Measured on ZnSe (F-43m): defect level above the valence band 114 meV (for N, acceptor, LPE and OMCVD-grown, photoluminescence).", "Measured on ZnSe (F-43m): defect level above the valence band 110 meV, or 0.11 eV (for N, acceptor).", "Measured on ZnSe (F-43m): defect level above the valence band 110 meV, or 0.11 eV (for N, shallow acceptor).", "Measured on ZnSe (phase not stated): defect level above the valence band 110 meV (for N, 10 K, acceptor, approximate, low temperature, electronic Raman).", "Measured on ZnSe (F-43m): defect level above the valence band 114 meV, or 0.114 eV (for N, acceptor, LPE and OMCVD-grown, photoluminescence)."], "ground_state": {"method": "r²SCAN", "program": "our DFT code", "energy_above_hull_meV_per_atom": 0, "magnetic_order": "none"}, "notes_on_the_results": {"notes": ["VASP then ran HSE06 on four of the defect's structures and on the perfect cell, with the atoms held. Those are the states that were stable in r²SCAN or might become so, and the hybrid hasn't tested any other charge. The valence-band top is the perfect cell's highest level, moved by r²SCAN's step from its k-point to the true top, and the gap of 2.5 eV is HSE06's by our DFT code.", "As the Fermi level rises through the gap, the defect's charge goes from 0 to −1. (0/−1) is shallow: no deeper state of its hole was found, and a hydrogen-like model with a calculated band mass of 0.67 free-electron masses binds it by roughly 0.11 eV. No positive state was found to be stable in the gap (though the crossing (+1/−1) lies only 0.06 eV inside the valence band).", "Counting from the valence-band top, the study from r²SCAN's energies, in the same gap, has (0/−1) shallow, about 0.11 eV from the valence-band top by a hydrogen-like model.", "At a charge of −1, it has 4 Zn at 1.97 Å, where Se had 4 Zn at 2.45 Å.", "These further numbers aren't settled. Another state at a charge of 0 isn't counted, since some of the charge is in a band. If it is counted, then by HSE06's own states, at +1, 0 and −1, (0/−1) lies 0.12 eV above the valence-band top. The energy of so spread a hole depends on the cell. At its one k-point, the perfect crystal's highest filled level lies 0.22 eV below the valence-band top, and the hole gains up to 0.12 eV by exchange with itself.", "A shallow level's depth isn't the hybrid's own, since the model takes its mass and permittivity from the study in r²SCAN. HSE06 often makes so wide a gap too narrow, by a few tenths of an eV or, in the widest, by over 2 eV, so levels may lie further from one edge or both than is given, and one just inside the true gap may be missed.", "Another form of this crystal is 4 meV per atom lower, so this one may be unstable to a distortion that this supercell can't hold."]}, "run_times": {"this_property": ["Our DFT code, r²SCAN single point (4 atoms, 144 k-points): 6 s on 4 vCPUs (AMD EPYC).", "Our DFT code, HSE06 single point (4 atoms, 144 k-points): 9 s on 16 vCPUs (AMD EPYC).", "Our DFT code, r²SCAN single point with band energies (4 atoms, 245 k-points, bands at 4 k-points): 7 s on 4 vCPUs (AMD EPYC).", "Our DFT code, r²SCAN DFPT Γ-point phonons, permittivity and Born charges with their ground state (4 atoms, 196 k-points, further k-points of its own for the field's response): 37 s on 4 vCPUs (AMD EPYC).", "pydefect, finite-size charge corrections, 9 runs: 2 s each on 4 vCPUs, summing to 18 s.", "Its runs, timed or not, include those on the perfect crystal, and the semilocal search for the defect's structures."]}}